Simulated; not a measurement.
{"formula": "Ti5Bi4", "space_group": "I4/m", "property": "plasma frequency and Fermi velocity", "method": {"name": "r²SCAN", "program": "The DFT code and BoltzTraP2 26.3.1", "known_error": "In our tests on 28 metals, its plasma frequencies missed the measured ones by 13% in the median and were mostly too high, most of all in the magnets Fe and FeSn, at 1.7 and 2.6 times the measured."}, "notes": ["BoltzTraP2 interpolated the bands from 143 irreducible k-points. The sums over the Fermi surface are at 300 K, without spin–orbit coupling. The plasma frequency is Drude's, unscreened. All electrons are taken to have one mean free path λ, which isn't calculated. Correlations that make electrons heavier are left out.", "These are the figures of the magnetic order that is given, and can change much with that order.", "The remaining notes are on the crystal's structure and ground state.", "r²SCAN can give a metal moments that are too large, or that the real one lacks, and can choose the wrong order."], "structure": {"cell": {"a": 10.535, "c": 3.886}, "sites": [["Ti", "2a", 0, 0, 0], ["Ti", "8h", 0.3167, 0.3873, 0], ["Bi", "8h", 0.0637, 0.2818, 0]], "relaxed_in": "r²SCAN", "starting_structure": "a calculated one from the Alexandria database"}, "values": {"plasma_frequency_eV": 1.99, "rms_fermi_velocity_1e5_m_per_s": 2.62, "resistivity_times_mean_free_path_1e-16_ohm_m2": 38.6, "lowest_plasma_frequency_eV": 1.26, "highest_plasma_frequency_eV": 2.95, "resistivity_times_mean_free_path_along_best_axis_1e-16_ohm_m2": 20.4, "resistivity_times_mean_free_path_along_worst_axis_1e-16_ohm_m2": 69.7, "spin_polarisation_of_current_percent": -36}, "ground_state": {"method": "r²SCAN", "program": "dft", "energy_above_hull_meV_per_atom": 0, "magnetic_order": "ferromagnetic"}, "notes_on_the_results": {"notes": ["The plasma frequency is 1.26 eV in the ab plane and 2.95 along c, with a root mean square of 1.99.", "The resistivity times λ is 69.7 × 10⁻¹⁶ Ω m² in the ab plane and 20.4 along c, with a harmonic mean of 38.6.", "The mean plasma frequency is 1.13 eV for the majority spin and 1.64 eV for the minority spin, which add in squares. In these sums the two spins have 0.28 and 0.25 states per eV and atom, with root-mean-square velocities of 2.04 and 3.16 × 10⁵ m/s. With one relaxation time, the current's spin polarisation is 36%, in favour of the minority spin."]}, "run_times": {"this_property": ["r²SCAN single point with band energies, 3 runs (9 atoms, 648 k-points, spin-polarised): from 24 s (bands at 56 k-points) to 37 s (bands at 320 k-points) on 16 vCPUs (AMD EPYC), summing to 90 s.", "BoltzTraP2, band interpolation and Boltzmann transport, 2 runs (9 atoms): 6 s (12 bands, 143 irreducible k-points) and 7 s (13 bands, 56 irreducible k-points) on 4 vCPUs (AMD EPYC).", "Together these used 25 vCPU-minutes."]}}